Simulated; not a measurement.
{"formula": "Mg(H2PO4)2·2H2O", "space_group": "P2_1/c", "property": "phonon spectrum", "method": {"name": "harmonic phonons by finite displacements in r²SCAN+rVV10", "program": "The DFT code for the forces and phonopy 4.13 for the interpolation, with our own scripts for the force constants and sums", "known_error": "In our tests of r²SCAN on insulators without moments, the highest optical frequency at Γ, without any longitudinal shift, was typically 1.3% from the measured one (91 crystals) and the entropy at 298 K 1.2% (62), with nine in ten within about 6 and 4%, but one soft polar mode was 30% too low."}, "notes": ["The force constants are from frozen waves at 12 distinct wavevectors, on a superlattice that is at least 14 Å across.", "The LO–TO splitting is from Born charges and ε∞ found by perturbation theory with r²SCAN.", "The optical frequencies at Γ are without the shift of the longitudinal modes.", "The sums over the modes are given whether or not the crystal survives to each temperature, and leave out anharmonicity and thermal expansion.", "An instability between the calculated wavevectors could be missed, as could a weak one to a uniform strain.", "The Debye temperature is that of a Debye spectrum with the same mean frequency, and can lie far from the usual one, which rests on the sound waves.", "The dispersion's lines are in the reciprocal axes of the conventional cell, and run from Γ up to the wave that doubles the primitive cell. A point with * is interpolated, which is least sure for the lowest branches, and can make a real mode imaginary. At ζ = 0 the longitudinal modes have their shift for that direction. Only the lowest and the highest modes are listed, and … stands for the rest.", "Wavevectors q are in the reciprocal axes of the conventional cell.", "The remaining notes are on the crystal's structure and ground state.", "The gap in r²SCAN+rVV10 is typically 20 to 30% too narrow, by our tests."], "values": {"has_imaginary_modes": false, "highest_frequency_cm-1": 3430, "optical_frequencies_at_gamma_cm-1": [78, 83, 85, 87, 91, 101, 105, 107, 110, 122, 131, 148, 163, 165, 168, 181, 192, 195, 198, 208, 221, 228, 242, 251, 259, 263, 271, 278, 283, 300, 303, 311, 325, 330, 342, 347, 356, 376, 377, 378, 391, 403, 403, 409, 433, 445, 463, 489, 494, 496, 504, 507, 513, 519, 530, 555, 556, 561, 563, 598, 616, 619, 626, 687, 695, 709, 721, 863, 868, 874, 876, 884, 891, 905, 905, 931, 935, 950, 953, 955, 959, 969, 971, 976, 982, 988, 989, 1049, 1059, 1084, 1110, 1113, 1123, 1132, 1153, 1202, 1204, 1206, 1211, 1213, 1215, 1282, 1329, 1676, 1680, 1682, 1683, 2945, 2946, 2980, 3002, 3046, 3049, 3076, 3106, 3183, 3195, 3196, 3240, 3388, 3390, 3406, 3406], "highest_longitudinal_frequency_at_gamma_cm-1": 3430, "frequencies_at_zone_boundary_cm-1": {"q = (0, 1/2, 0)": [52, 52, 66, 66, 85, 85, 93, 93, 106, 106, 111, 111, 115, 115, 134, 134, 164, 164, 187, 187, 200, 200, 218, 218, 238, 238, 256, 256, 269, 269, 283, 283, 302, 302, 317, 317, 343, 343, 356, 356, 376, 376, 388, 388, 403, 403, 424, 424, 457, 457, 493, 493, 503, 503, 514, 514, 525, 525, 558, 558, 563, 563, 609, 609, 622, 622, 691, 691, 719, 719, 868, 868, 878, 878, 892, 892, 902, 902, 942, 942, 945, 945, 955, 955, 973, 973, 982, 982, 986, 986, 1054, 1054, 1112, 1112, 1120, 1120, 1146, 1146, 1205, 1205, 1207, 1207, 1215, 1215, 1324, 1324, 1678, 1678, 1684, 1684, 2946, 2946, 3006, 3006, 3047, 3047, 3090, 3090, 3191, 3191, 3240, 3240, 3398, 3398, 3407, 3407], "q = (0, 0, 1/2)": [62, 62, 75, 75, 86, 86, 103, 103, 114, 114, 122, 122, 134, 134, 141, 141, 144, 144, 177, 177, 197, 197, 219, 219, 224, 224, 265, 265, 275, 275, 289, 289, 299, 299, 316, 316, 335, 335, 347, 347, 379, 379, 386, 386, 398, 398, 425, 425, 447, 447, 496, 496, 506, 506, 519, 519, 541, 541, 546, 546, 556, 556, 611, 611, 624, 624, 696, 696, 708, 708, 868, 868, 874, 874, 891, 891, 899, 899, 939, 939, 954, 954, 961, 961, 966, 966, 976, 976, 989, 989, 1084, 1084, 1096, 1096, 1119, 1119, 1148, 1148, 1208, 1208, 1213, 1213, 1248, 1248, 1282, 1282, 1676, 1676, 1684, 1684, 2967, 2967, 2984, 2984, 3060, 3060, 3119, 3119, 3190, 3190, 3226, 3226, 3390, 3390, 3413, 3413], "q = (0, 1/2, 1/2)": [68, 68, 69, 69, 81, 81, 99, 99, 113, 113, 119, 119, 126, 126, 140, 140, 150, 150, 198, 198, 198, 198, 213, 213, 223, 223, 267, 267, 275, 275, 288, 288, 291, 291, 312, 312, 343, 343, 346, 346, 376, 376, 388, 388, 400, 400, 425, 425, 445, 445, 492, 492, 508, 508, 520, 520, 542, 542, 546, 546, 557, 557, 613, 613, 622, 622, 696, 696, 708, 708, 870, 870, 870, 870, 890, 890, 903, 903, 939, 939, 952, 952, 962, 962, 963, 963, 978, 978, 989, 989, 1077, 1077, 1099, 1099, 1128, 1128, 1138, 1138, 1211, 1211, 1214, 1214, 1258, 1258, 1275, 1275, 1677, 1677, 1684, 1684, 2968, 2968, 2984, 2984, 3065, 3065, 3097, 3097, 3207, 3207, 3221, 3221, 3399, 3399, 3405, 3405], "q = (1/2, 0, 0)": [68, 78, 82, 82, 91, 95, 112, 120, 121, 123, 124, 133, 137, 137, 142, 159, 168, 171, 184, 189, 192, 198, 216, 218, 231, 235, 240, 255, 265, 269, 284, 289, 303, 305, 318, 328, 343, 343, 346, 352, 370, 371, 387, 389, 398, 405, 405, 418, 443, 467, 476, 491, 503, 509, 513, 516, 516, 538, 549, 553, 561, 561, 594, 607, 621, 634, 699, 701, 708, 716, 859, 863, 875, 881, 882, 884, 896, 911, 914, 932, 939, 947, 962, 965, 973, 977, 980, 1001, 1001, 1009, 1072, 1078, 1080, 1080, 1118, 1120, 1133, 1163, 1202, 1204, 1211, 1219, 1225, 1229, 1279, 1296, 1679, 1685, 1686, 1695, 2946, 2951, 2976, 2991, 3043, 3048, 3082, 3137, 3185, 3213, 3224, 3226, 3391, 3392, 3397, 3411], "q = (1/2, 1/2, 0)": [76, 76, 84, 84, 92, 92, 110, 110, 123, 123, 131, 131, 138, 138, 152, 152, 177, 177, 184, 184, 191, 191, 204, 204, 244, 244, 254, 254, 266, 266, 285, 285, 295, 295, 331, 331, 344, 344, 345, 345, 370, 370, 391, 391, 399, 399, 408, 408, 457, 457, 483, 483, 503, 503, 517, 517, 529, 529, 550, 550, 561, 561, 601, 601, 629, 629, 704, 704, 709, 709, 861, 861, 879, 879, 884, 884, 898, 898, 926, 926, 950, 950, 957, 957, 971, 971, 998, 998, 1003, 1003, 1070, 1070, 1081, 1081, 1119, 1119, 1150, 1150, 1203, 1203, 1214, 1214, 1228, 1228, 1288, 1288, 1681, 1681, 1691, 1691, 2948, 2948, 2984, 2984, 3045, 3045, 3108, 3108, 3197, 3197, 3229, 3229, 3394, 3394, 3403, 3403], "q = (1/2, 1/2, 1/2)": [81, 81, 91, 91, 92, 92, 114, 114, 114, 114, 129, 129, 135, 135, 149, 149, 163, 163, 198, 198, 198, 198, 221, 221, 233, 233, 263, 263, 267, 267, 274, 274, 295, 295, 313, 313, 337, 337, 344, 344, 380, 380, 381, 381, 403, 403, 426, 426, 443, 443, 500, 500, 505, 505, 521, 521, 532, 532, 544, 544, 552, 552, 611, 611, 622, 622, 700, 700, 717, 717, 867, 867, 869, 869, 883, 883, 910, 910, 932, 932, 944, 944, 960, 960, 967, 967, 999, 999, 1007, 1007, 1069, 1069, 1075, 1075, 1127, 1127, 1130, 1130, 1200, 1200, 1217, 1217, 1259, 1259, 1266, 1266, 1679, 1679, 1695, 1695, 2966, 2966, 2980, 2980, 3067, 3067, 3074, 3074, 3201, 3201, 3222, 3222, 3394, 3394, 3401, 3401], "q = (1/2, 0, 1/2)": [81, 81, 90, 90, 93, 93, 105, 105, 117, 117, 135, 135, 138, 138, 154, 154, 166, 166, 177, 177, 204, 204, 224, 224, 231, 231, 254, 254, 271, 271, 274, 274, 303, 303, 315, 315, 339, 339, 342, 342, 370, 370, 389, 389, 403, 403, 426, 426, 442, 442, 499, 499, 509, 509, 523, 523, 527, 527, 547, 547, 550, 550, 610, 610, 622, 622, 700, 700, 715, 715, 865, 865, 872, 872, 883, 883, 909, 909, 925, 925, 945, 945, 961, 961, 974, 974, 993, 993, 1011, 1011, 1065, 1065, 1079, 1079, 1125, 1125, 1130, 1130, 1201, 1201, 1217, 1217, 1256, 1256, 1269, 1269, 1680, 1680, 1695, 1695, 2965, 2965, 2980, 2980, 3061, 3061, 3082, 3082, 3199, 3199, 3223, 3223, 3391, 3391, 3404, 3404]}, "dispersion_cm-1": {"(ζ, 0, 0)": {"ζ = 0": [0, 0, 0, 78, 85, 85, 87, 91, 101, 106, 107, 110, 121, 131, 148, 165, 168, "…", 3262, 3388, 3390, 3406, 3429], "ζ = 1/4*": [57, 58, 75, 88, 88, 92, 93, 94, 108, 113, 116, 121, 122, 130, 145, "…", 3246, 3390, 3390, 3403, 3420], "ζ = 1/2": [68, 78, 82, 82, 91, 95, 112, 120, 121, 123, 124, 133, 137, 137, 142, "…", 3226, 3391, 3392, 3397, 3411]}, "(0, ζ, 0)": {"ζ = 0": [0, 0, 0, 78, 83, 85, 87, 91, 101, 105, 107, 110, 122, 131, 148, 163, 165, "…", 3240, 3390, 3406, 3406, 3406], "ζ = 1/4*": [29, 36, 55, 69, 79, 83, 92, 96, 100, 102, 105, 115, 117, 129, 140, "…", 3240, 3393, 3403, 3406, 3407], "ζ = 1/2": [52, 52, 66, 66, 85, 85, 93, 93, 106, 106, 111, 111, 115, 115, 134, 134, 164, 164, 187, 187, 200, 200, 218, 218, 238, 238, 256, 256, 269, 269, "…", 3090, 3090, 3191, 3191, 3240, 3240, 3398, 3398, 3407, 3407]}, "(0, 0, ζ)": {"ζ = 0": [0, 0, 0, 78, 85, 86, 87, 91, 101, 107, 108, 110, 121, 131, 148, 165, 168, "…", 3252, 3388, 3390, 3406, 3421], "ζ = 1/4*": [37, 47, 71, 77, 81, 88, 88, 103, 104, 108, 111, 115, 119, 127, 143, "…", 3245, 3389, 3390, 3408, 3419], "ζ = 1/2": [62, 62, 75, 75, 86, 86, 103, 103, 114, 114, 122, 122, 134, 134, 141, 141, 144, 144, 177, 177, 197, 197, 219, 219, 224, 224, 265, 265, 275, 275, "…", 3119, 3119, 3190, 3190, 3227, 3227, 3390, 3390, 3413, 3413]}}, "density_of_states": {"bin_width_cm-1": 200, "percent_of_modes": [17, 19, 14, 6, 15, 7, 6, 0, 3, 0, 0, 0, 0, 0, 3, 4, 4, 1]}, "mean_frequency_cm-1": 939, "mean_frequency_by_element_cm-1": {"Mg": 311, "H": 1650, "P": 638, "O": 494}, "debye_temperature_of_the_mean_frequency_K": 1802, "widest_gap_cm-1": 1245, "branch_groups": [{"branches": 50, "range_cm-1": [0, 467], "kinetic_energy_percent": {"O": 75, "Mg": 11}}, {"branches": 12, "range_cm-1": [476, 571], "kinetic_energy_percent": {"O": 69, "P": 19}}, {"branches": 4, "range_cm-1": [594, 634], "kinetic_energy_percent": {"H": 82, "O": 15}}, {"branches": 4, "range_cm-1": [687, 724], "kinetic_energy_percent": {"H": 91}}, {"branches": 20, "range_cm-1": [859, 1015], "kinetic_energy_percent": {"H": 57, "O": 32, "P": 11}}, {"branches": 16, "range_cm-1": [1049, 1329], "kinetic_energy_percent": {"H": 46, "O": 34, "P": 19}}, {"branches": 4, "range_cm-1": [1676, 1700], "kinetic_energy_percent": {"H": 93}}, {"branches": 4, "range_cm-1": [2945, 3009], "kinetic_energy_percent": {"H": 93}}, {"branches": 8, "range_cm-1": [3043, 3262], "kinetic_energy_percent": {"H": 93}}, {"branches": 4, "range_cm-1": [3388, 3430], "kinetic_energy_percent": {"H": 95}}], "zero_point_energy_meV_per_atom": 174.7, "vibrational_free_energy_meV_per_atom": {"50 K": 175, "100 K": 174, "200 K": 168, "298 K": 158, "600 K": 104, "1000 K": -10}, "vibrational_entropy_J_per_K_mol_atoms": {"50 K": 0.8, "100 K": 3.0, "200 K": 7.6, "298 K": 11.8, "600 K": 22.3, "1000 K": 32.1}, "isochoric_heat_capacity_J_per_K_mol_atoms": {"50 K": 1.8, "100 K": 4.6, "200 K": 9.0, "298 K": 12.2, "600 K": 17.6, "1000 K": 20.6}, "isochoric_specific_heat_at_298_K_J_per_g_K": 1.0, "mean_on_site_force_constant_N_per_m": {"Mg": 163, "H": 230, "P": 1068, "O": 448}, "rms_displacement_along_one_axis_at_298_K_Å": {"Mg": 0.09, "H": 0.16, "P": 0.089, "O": 0.12}, "rms_displacement_along_one_axis_at_0_K_Å": {"Mg": 0.053, "H": 0.131, "P": 0.045, "O": 0.066}, "rms_displacement_by_axis_at_298_K_Å": {"Mg": {"a": 0.095, "b": 0.084, "c": 0.086}, "H": {"a": 0.16, "b": 0.162, "c": 0.152}, "P": {"a": 0.092, "b": 0.085, "c": 0.076}, "O": {"a": 0.117, "b": 0.119, "c": 0.108}}}, "structure": {"cell": {"a": 5.225, "b": 9.89, "c": 8.53, "beta": 123.78}, "sites": [["Mg", "2a", 0, 0, 0], ["H", "4e", 0.1164, 0.2182, 0.5046], ["H", "4e", 0.4021, 0.5759, 0.3361], ["H", "4e", 0.4153, 0.0465, 0.7287], ["H", "4e", 0.4659, 0.6125, 0.1055], ["P", "4e", 0.1019, 0.714, 0.8425], ["O", "4e", 0.0069, 0.163, 0.8519], ["O", "4e", 0.1288, 0.1614, 0.6063], ["O", "4e", 0.1246, 0.6336, 0.3622], ["O", "4e", 0.4229, 0.6471, 0.9834], ["O", "4e", 0.4681, 0.0355, 0.2036]], "relaxed_in": "r²SCAN+rVV10", "starting_structure": "a calculated one from the Materials Project"}, "ground_state": {"method": "r²SCAN+rVV10", "program": "dft", "energy_above_hull_meV_per_atom": 0, "magnetic_order": "none"}, "notes_on_the_results": {"notes": ["The zone's boundary is listed only where a wave doubles the cell. The softest mode there has 69% of its kinetic energy on O and 22% on P. O moves furthest."]}, "run_times": {"this_property": ["r²SCAN+rVV10 single point, 425 runs: from 8 s (42 atoms, 32 k-points) to 78 s (168 atoms, 8 k-points) on 16 vCPUs, summing to 3.4 h.", "r²SCAN DFPT permittivity and Born charges with their ground state (42 atoms, 36 k-points, further k-points of its own for the field's response): 24 s on 16 vCPUs (Intel Xeon).", "phonopy, phonon spectrum and thermal properties from given force constants (42 atoms): 20 s on 4 vCPUs (AMD EPYC).", "phonopy, phonon density of states from given force constants (42 atoms): 9 s on 4 vCPUs (AMD EPYC).", "phonopy, phonon dispersion from given force constants (42 atoms): 3 s on 4 vCPUs (AMD EPYC).", "Together these used 55 vCPU-hours."]}}